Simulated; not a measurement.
{"series": "Responses to fields and strains: AlN with 8 Mg on cation sites and 8 Hf on cation sites, in a cell of 48 formula units, as a film", "what_changes": "the strain", "about": "These values are gathered from the members' own records, and the series may have further members that aren't given here. A pair of members is compared in the methods that have both. The methods disagree on it if two put it in opposite orders, each by more than any stated margin, and it's otherwise too close to tell if one is within that margin. Signs are counted likewise. A percentage is null where the mean size is within the margin. Agreement between methods doesn't show that they're right.", "quantities": [{"quantity": "the wurtzite phase's static permittivity along c", "methods_and_checks": ["DFT, for one domain at 0 K, from structures that the learned potential PET-MAD proposed. Each functional has its own relaxations. Against measurements, the static permittivity of stress-free cells in r²SCAN+rVV10 had errors of −35 to +15% (9 values) in AlN and its alloys."], "members": [{"member": "-3%", "r²SCAN+rVV10": 10.64, "r²SCAN": 10.6, "PBEsol": 11.31, "LDA": 11.18}, {"member": "-2%", "r²SCAN+rVV10": 10.98, "r²SCAN": 10.96, "PBEsol": 11.69, "LDA": 11.55}, {"member": "-1%", "r²SCAN+rVV10": 11.41, "r²SCAN": 11.38, "PBEsol": 12.18, "LDA": 12.01}, {"member": "0%", "r²SCAN+rVV10": 11.94, "r²SCAN": 11.9, "PBEsol": 12.79, "LDA": 12.61}, {"member": "1%", "r²SCAN+rVV10": 12.59, "r²SCAN": 12.53, "PBEsol": 13.57, "LDA": 13.4}, {"member": "2%", "r²SCAN+rVV10": 13.43, "r²SCAN": 13.32, "PBEsol": 14.61, "LDA": 14.48}, {"member": "3%", "r²SCAN+rVV10": 14.5, "r²SCAN": 14.32, "PBEsol": 16.02, "LDA": 15.86}], "agreement": {"margin": 0.05, "all methods": {"on_each_member's_sign": {"agree": 7, "disagree": 0}, "on_each_pair's_order": {"agree": 21, "disagree": 0}}, "r²SCAN against r²SCAN+rVV10": {"on_each_member's_sign": {"agree": 7, "disagree": 0}, "on_each_pair's_order": {"agree": 21, "disagree": 0}, "mean_difference": -0.0686, "mean_absolute_difference_as_percent_of_the_mean_size": 0.6, "mean_absolute_difference_in_changes_between_members_as_percent_of_their_mean_size": 3.7}, "PBEsol against r²SCAN+rVV10": {"on_each_member's_sign": {"agree": 7, "disagree": 0}, "on_each_pair's_order": {"agree": 21, "disagree": 0}, "mean_difference": 0.954, "mean_absolute_difference_as_percent_of_the_mean_size": 7.8, "mean_absolute_difference_in_changes_between_members_as_percent_of_their_mean_size": 21.0}, "LDA against r²SCAN+rVV10": {"on_each_member's_sign": {"agree": 7, "disagree": 0}, "on_each_pair's_order": {"agree": 21, "disagree": 0}, "mean_difference": 0.8, "mean_absolute_difference_as_percent_of_the_mean_size": 6.6, "mean_absolute_difference_in_changes_between_members_as_percent_of_their_mean_size": 20.6}}}, {"quantity": "the wurtzite phase's e33, in C/m²", "methods_and_checks": ["DFT, for one domain at 0 K, from structures that the learned potential PET-MAD proposed. Each functional has its own relaxations. Against measurements, the constants e of stress-free cells in r²SCAN+rVV10 had errors of −13 to +24% (14 values) in AlN and its alloys."], "members": [{"member": "-3%", "r²SCAN+rVV10": 1.51, "r²SCAN": 1.42, "PBEsol": 1.53, "LDA": 1.66}, {"member": "-2%", "r²SCAN+rVV10": 1.77, "r²SCAN": 1.69, "PBEsol": 1.81, "LDA": 1.94}, {"member": "-1%", "r²SCAN+rVV10": 2.06, "r²SCAN": 1.97, "PBEsol": 2.11, "LDA": 2.24}, {"member": "0%", "r²SCAN+rVV10": 2.37, "r²SCAN": 2.28, "PBEsol": 2.45, "LDA": 2.58}, {"member": "1%", "r²SCAN+rVV10": 2.72, "r²SCAN": 2.62, "PBEsol": 2.84, "LDA": 2.98}, {"member": "2%", "r²SCAN+rVV10": 3.1, "r²SCAN": 2.99, "PBEsol": 3.28, "LDA": 3.43}, {"member": "3%", "r²SCAN+rVV10": 3.51, "r²SCAN": 3.4, "PBEsol": 3.76, "LDA": 3.91}], "agreement": {"margin": 0.015, "all methods": {"on_each_member's_sign": {"agree": 7, "disagree": 0}, "on_each_pair's_order": {"agree": 21, "disagree": 0}}, "r²SCAN against r²SCAN+rVV10": {"on_each_member's_sign": {"agree": 7, "disagree": 0}, "on_each_pair's_order": {"agree": 21, "disagree": 0}, "mean_difference": -0.0957, "mean_absolute_difference_as_percent_of_the_mean_size": 3.9, "mean_absolute_difference_in_changes_between_members_as_percent_of_their_mean_size": 1.5}, "PBEsol against r²SCAN+rVV10": {"on_each_member's_sign": {"agree": 7, "disagree": 0}, "on_each_pair's_order": {"agree": 21, "disagree": 0}, "mean_difference": 0.106, "mean_absolute_difference_as_percent_of_the_mean_size": 4.3, "mean_absolute_difference_in_changes_between_members_as_percent_of_their_mean_size": 11.2}, "LDA against r²SCAN+rVV10": {"on_each_member's_sign": {"agree": 7, "disagree": 0}, "on_each_pair's_order": {"agree": 21, "disagree": 0}, "mean_difference": 0.243, "mean_absolute_difference_as_percent_of_the_mean_size": 10.0, "mean_absolute_difference_in_changes_between_members_as_percent_of_their_mean_size": 12.3}}}, {"quantity": "the wurtzite phase's d33 with its plane clamped, in pm/V", "methods_and_checks": ["DFT, for one domain at 0 K, from structures that the learned potential PET-MAD proposed. Each functional has its own relaxations. Against measurements, the constants d of stress-free cells in r²SCAN+rVV10 had errors of −22 to +28% (9 values) in AlN and its alloys."], "members": [{"member": "-3%", "r²SCAN+rVV10": 4.86, "r²SCAN": 4.57, "PBEsol": 5.31, "LDA": 5.57}, {"member": "-2%", "r²SCAN+rVV10": 6.22, "r²SCAN": 5.9, "PBEsol": 6.89, "LDA": 7.13}, {"member": "-1%", "r²SCAN+rVV10": 7.96, "r²SCAN": 7.59, "PBEsol": 8.96, "LDA": 9.17}, {"member": "0%", "r²SCAN+rVV10": 10.22, "r²SCAN": 9.75, "PBEsol": 11.73, "LDA": 11.96}, {"member": "1%", "r²SCAN+rVV10": 13.26, "r²SCAN": 12.63, "PBEsol": 15.58, "LDA": 15.88}, {"member": "2%", "r²SCAN+rVV10": 17.39, "r²SCAN": 16.52, "PBEsol": 21.11, "LDA": 21.44}, {"member": "3%", "r²SCAN+rVV10": 23.07, "r²SCAN": 21.89, "PBEsol": 29.12, "LDA": 29.41}], "agreement": {"margin": 0.05, "all methods": {"on_each_member's_sign": {"agree": 7, "disagree": 0}, "on_each_pair's_order": {"agree": 21, "disagree": 0}}, "r²SCAN against r²SCAN+rVV10": {"on_each_member's_sign": {"agree": 7, "disagree": 0}, "on_each_pair's_order": {"agree": 21, "disagree": 0}, "mean_difference": -0.59, "mean_absolute_difference_as_percent_of_the_mean_size": 5.0, "mean_absolute_difference_in_changes_between_members_as_percent_of_their_mean_size": 4.9}, "PBEsol against r²SCAN+rVV10": {"on_each_member's_sign": {"agree": 7, "disagree": 0}, "on_each_pair's_order": {"agree": 21, "disagree": 0}, "mean_difference": 2.25, "mean_absolute_difference_as_percent_of_the_mean_size": 18.9, "mean_absolute_difference_in_changes_between_members_as_percent_of_their_mean_size": 29.4}, "LDA against r²SCAN+rVV10": {"on_each_member's_sign": {"agree": 7, "disagree": 0}, "on_each_pair's_order": {"agree": 21, "disagree": 0}, "mean_difference": 2.51, "mean_absolute_difference_as_percent_of_the_mean_size": 21.2, "mean_absolute_difference_in_changes_between_members_as_percent_of_their_mean_size": 29.9}}}, {"quantity": "the wurtzite phase's thickness coupling kt², in %", "methods_and_checks": ["DFT, for one domain at 0 K, from structures that the learned potential PET-MAD proposed. Each functional has its own relaxations. Against measurements, the coupling of stress-free cells in r²SCAN+rVV10 had errors of −4 to +94% (7 values) in AlN and its alloys."], "members": [{"member": "-3%", "r²SCAN+rVV10": 7.2, "r²SCAN": 6.5, "PBEsol": 7.5, "LDA": 8.5}, {"member": "-2%", "r²SCAN+rVV10": 10.2, "r²SCAN": 9.3, "PBEsol": 10.7, "LDA": 11.9}, {"member": "-1%", "r²SCAN+rVV10": 13.9, "r²SCAN": 12.9, "PBEsol": 14.9, "LDA": 16.2}, {"member": "0%", "r²SCAN+rVV10": 18.6, "r²SCAN": 17.4, "PBEsol": 20.3, "LDA": 21.7}, {"member": "1%", "r²SCAN+rVV10": 24.4, "r²SCAN": 23.0, "PBEsol": 26.9, "LDA": 28.5}, {"member": "2%", "r²SCAN+rVV10": 31.2, "r²SCAN": 29.5, "PBEsol": 34.8, "LDA": 36.5}, {"member": "3%", "r²SCAN+rVV10": 38.7, "r²SCAN": 37.0, "PBEsol": 43.6, "LDA": 45.0}], "agreement": {"margin": 0.15, "all methods": {"on_each_member's_sign": {"agree": 7, "disagree": 0}, "on_each_pair's_order": {"agree": 21, "disagree": 0}}, "r²SCAN against r²SCAN+rVV10": {"on_each_member's_sign": {"agree": 7, "disagree": 0}, "on_each_pair's_order": {"agree": 21, "disagree": 0}, "mean_difference": -1.23, "mean_absolute_difference_as_percent_of_the_mean_size": 6.0, "mean_absolute_difference_in_changes_between_members_as_percent_of_their_mean_size": 3.4}, "PBEsol against r²SCAN+rVV10": {"on_each_member's_sign": {"agree": 7, "disagree": 0}, "on_each_pair's_order": {"agree": 21, "disagree": 0}, "mean_difference": 2.07, "mean_absolute_difference_as_percent_of_the_mean_size": 10.1, "mean_absolute_difference_in_changes_between_members_as_percent_of_their_mean_size": 14.6}, "LDA against r²SCAN+rVV10": {"on_each_member's_sign": {"agree": 7, "disagree": 0}, "on_each_pair's_order": {"agree": 21, "disagree": 0}, "mean_difference": 3.44, "mean_absolute_difference_as_percent_of_the_mean_size": 16.7, "mean_absolute_difference_in_changes_between_members_as_percent_of_their_mean_size": 16.3}}}, {"quantity": "the wurtzite phase's C33, in GPa", "methods_and_checks": ["DFT, for one domain at 0 K, from structures that the learned potential PET-MAD proposed. Each functional has its own relaxations. Against measurements, the stiffness of stress-free cells in r²SCAN+rVV10 had errors of −16 to +14% (19 values) in AlN and its alloys."], "members": [{"member": "-3%", "r²SCAN+rVV10": 311.0, "r²SCAN": 312.0, "PBEsol": 288.0, "LDA": 299.0}, {"member": "-2%", "r²SCAN+rVV10": 285.0, "r²SCAN": 286.0, "PBEsol": 262.0, "LDA": 272.0}, {"member": "-1%", "r²SCAN+rVV10": 258.0, "r²SCAN": 260.0, "PBEsol": 236.0, "LDA": 244.0}, {"member": "0%", "r²SCAN+rVV10": 232.0, "r²SCAN": 234.0, "PBEsol": 209.0, "LDA": 216.0}, {"member": "1%", "r²SCAN+rVV10": 205.0, "r²SCAN": 207.0, "PBEsol": 182.0, "LDA": 188.0}, {"member": "2%", "r²SCAN+rVV10": 178.0, "r²SCAN": 181.0, "PBEsol": 155.0, "LDA": 160.0}, {"member": "3%", "r²SCAN+rVV10": 152.0, "r²SCAN": 155.0, "PBEsol": 129.0, "LDA": 133.0}], "agreement": {"margin": 1.5, "all methods": {"on_each_member's_sign": {"agree": 7, "disagree": 0}, "on_each_pair's_order": {"agree": 21, "disagree": 0}}, "r²SCAN against r²SCAN+rVV10": {"on_each_member's_sign": {"agree": 7, "disagree": 0}, "on_each_pair's_order": {"agree": 21, "disagree": 0}, "mean_difference": 2.0, "mean_absolute_difference_as_percent_of_the_mean_size": 0.9, "mean_absolute_difference_in_changes_between_members_as_percent_of_their_mean_size": 1.3}, "PBEsol against r²SCAN+rVV10": {"on_each_member's_sign": {"agree": 7, "disagree": 0}, "on_each_pair's_order": {"agree": 21, "disagree": 0}, "mean_difference": -22.9, "mean_absolute_difference_as_percent_of_the_mean_size": 9.9, "mean_absolute_difference_in_changes_between_members_as_percent_of_their_mean_size": 0.4}, "LDA against r²SCAN+rVV10": {"on_each_member's_sign": {"agree": 7, "disagree": 0}, "on_each_pair's_order": {"agree": 21, "disagree": 0}, "mean_difference": -15.6, "mean_absolute_difference_as_percent_of_the_mean_size": 6.7, "mean_absolute_difference_in_changes_between_members_as_percent_of_their_mean_size": 4.6}}}]}